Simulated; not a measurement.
{"formula": "CaMg30VO32", "space_group": "P4/mmm", "property": "lattice thermal conductivity", "of": {"temperature_K": 600}, "method": {"name": "the phonons' Boltzmann equation with three-phonon, four-phonon and isotope scattering but none by spins, and wave-like tunnelling between branches, on forces from r²SCAN+U", "program": "The DFT code, phono3py 4.13 and FourPhonon 1.3, with our own scripts for the force constants", "known_error": "In our test of r²SCAN near 300 K on 44 crystals that are bonded in three dimensions, it lay typically 13% above single crystals' measured values and 50% above polycrystals', and one in ten was off by a factor of 2. None of those was a metal or a magnet, or held hydrogen."}, "notes": ["Ca and Mg are ordered here on sites with like surroundings, over which a real sample may mix them at random. The conductivity is the ordered model's. Scattering by disorder is left out, so the disordered alloy's may be several times lower, above all where it mixes unlike masses.", "The conductivity is a mean over directions, for the perfect lattice as it is at 0 K, whether or not that survives to this temperature.", "The force constants were fitted to the forces in 22 randomly displaced supercells, with Born charges found by perturbation theory with PBEsol+U, on the crystal as relaxed in that, with a U of 2.4 eV on V.", "The forces are those of the ferromagnetic state that was calculated, at 0 K. Heat that the spins carry is left out, and so is their scattering of phonons. That scattering would lower the lattice's part, above all where the spins are disordered. In our test at 300 K, MnF₂, MnO and MnTe, and NiO and Fe₂O₃ with a U, came out at 0.7 to 1.4 times their measured conductivities, but Cr₂O₃ at 3.4 times.", "The strongest bonds set the cubic forces' share, which says little of a loosely held atom.", "The carriers' medians are weighted by the heat that each mode carries, and that of the free path needn't be the product of the other two. These medians follow whichever modes still carry the heat, so more scattering can raise them.", "Branches are counted from the lowest at each wavevector.", "The phonons' mesh has 125 wavevectors, and a listed mode's share of the heat is that of all its equivalent wavevectors together. The modes nearest Γ also stand for the longer waves that the mesh misses, so their shares, and those of the lowest frequencies, depend on the mesh.", "Tunnelling between branches is in the conductivity, and is left out of the shares of the heat and of the medians.", "This cell is nearly made up of copies of a smaller one, whose branches it folds together, so tunnelling's share isn't settled. In our test, on structures that a learned potential relaxed and with its forces, practically pure MgO, Si and AlN in cells of 16 to 64 atoms got 11 to 25% less conductivity than in their own cells, and up to 22% of it counted as tunnelling, against under 1%.", "An element's sites are numbered in the order in which the structure lists them.", "The heat capacity and the diffusivity too are the vibrations' alone.", "Wavevectors q are in the reciprocal axes of the conventional cell.", "The remaining notes are on the crystal's structure and ground state.", "In our tests on oxides, the gap in r²SCAN with a U missed measured ones by 0.5 eV on average, and was about as often too wide as too narrow.", "r²SCAN+U can choose the wrong magnetic order, or give one to a crystal that really has none."], "caution": "The crystal's structure or ground state is in some doubt; see the notes after the results.", "structure": {"cell": {"a": 8.466, "c": 8.464}, "sites": [["Ca", "1a", 0, 0, 0], ["Mg", "1b", 0, 0, 0.5], ["Mg", "1d", 0.5, 0.5, 0.5], ["Mg", "2e", 0, 0.5, 0.5], ["Mg", "2f", 0, 0.5, 0], ["Mg", "4j", 0.2526, 0.2526, 0], ["Mg", "4k", 0.2503, 0.2503, 0.5], ["Mg", "8s", 0.2531, 0, 0.253], ["Mg", "8t", 0.2498, 0.5, 0.2507], ["V", "1c", 0.5, 0.5, 0], ["O", "2g", 0, 0, 0.2627], ["O", "2h", 0.5, 0.5, 0.2546], ["O", "4i", 0, 0.5, 0.2527], ["O", "4l", 0.2623, 0, 0], ["O", "4m", 0.252, 0, 0.5], ["O", "4n", 0.2473, 0.5, 0], ["O", "4o", 0.2502, 0.5, 0.5], ["O", "8r", 0.2501, 0.2501, 0.2498]], "relaxed_in": "r²SCAN+U (U = 1 eV on V)", "starting_structure": "a calculated one from the Materials Project"}, "values": {"conductivity_W_per_m_K": 15, "conductivity_by_axis_W_per_m_K": {"a": 14, "b": 14, "c": 14}, "isotopically_pure_conductivity_W_per_m_K": 15, "conductivity_in_100_nm_grains_W_per_m_K": 9.0, "frequency_below_which_heat_is_carried_in_100_nm_grains_cm-1": {"50%": 150, "90%": 338}, "percent_of_heat_by_the_lowest_three_branches_in_100_nm_grains": 47, "lattice_thermal_diffusivity_mm2_per_s": 3.6, "isochoric_heat_capacity_MJ_per_m3_K": 4.04, "heat_carriers": {"median_free_path_nm": 73, "median_speed_km_per_s": 6.1, "median_lifetime_ps": 12, "percent_of_heat_capacity_that_carries_half_the_heat": 0.23}, "frequency_below_which_heat_is_carried_cm-1": {"50%": 98, "90%": 265}, "percent_of_heat_by_frequency_cm-1": {"0 to 50": 28, "50 to 100": 23, "100 to 150": 20, "150 to 200": 9, "200 to 250": 8, "250 to 300": 3, "300 to 350": 3, "over 350": 5}, "percent_of_heat_by_branch": {"1": 19, "2": 41, "3": 9, "4": 5, "5": 4, "6": 1, "7 to 192": 21}, "modes_that_carry_the_most_heat": [{"branch": 2, "at": "q = (1/5, 0, 0)", "equivalent_wavevectors": 4, "frequency_cm-1": 50, "speed_km_per_s": 6.2, "lifetime_ps": 71, "percent_of_heat": 9.6}, {"branch": 1, "at": "q = (1/5, 0, 0)", "equivalent_wavevectors": 4, "frequency_cm-1": 49, "speed_km_per_s": 6.2, "lifetime_ps": 69, "percent_of_heat": 9.2}, {"branch": 2, "at": "q = (1/5, 0, 1/5)", "equivalent_wavevectors": 8, "frequency_cm-1": 70, "speed_km_per_s": 6.3, "lifetime_ps": 39, "percent_of_heat": 9.1}, {"branch": 1, "at": "q = (0, 0, 1/5)", "equivalent_wavevectors": 2, "frequency_cm-1": 50, "speed_km_per_s": 6.2, "lifetime_ps": 70, "percent_of_heat": 4.8}, {"branch": 2, "at": "q = (0, 0, 1/5)", "equivalent_wavevectors": 2, "frequency_cm-1": 50, "speed_km_per_s": 6.2, "lifetime_ps": 70, "percent_of_heat": 4.8}, {"branch": 2, "at": "q = (1/5, 1/5, 0)", "equivalent_wavevectors": 4, "frequency_cm-1": 70, "speed_km_per_s": 6.3, "lifetime_ps": 39, "percent_of_heat": 4.6}, {"branch": 3, "at": "q = (1/5, 0, 1/5)", "equivalent_wavevectors": 8, "frequency_cm-1": 107, "speed_km_per_s": 9.3, "lifetime_ps": 4.2, "percent_of_heat": 2.2}, {"branch": 3, "at": "q = (1/5, 1/5, 1/5)", "equivalent_wavevectors": 8, "frequency_cm-1": 134, "speed_km_per_s": 9.6, "lifetime_ps": 4.5, "percent_of_heat": 2.2}], "heat_capacity_weighted_anharmonic_linewidth_percent_of_frequency": 2.2, "cubic_forces_at_classical_thermal_displacements_percent_of_harmonic": 17, "four_phonon_percent_of_heat_carrying_phonons_scattering": 7, "tunnelling_percent_of_conductivity": null}, "ground_state": {"method": "r²SCAN+U", "program": "dft", "energy_above_hull_meV_per_atom": 20, "magnetic_order": "ferromagnetic", "kind_of_order_is_decided_in_this_method": false}, "notes_on_the_results": {"notes": ["The conductivity would be 8% higher without four-phonon scattering, and unchanged in the relaxation-time approximation.", "Our own correction for the longest sound waves, which phono3py's mesh samples poorly, gives 16% of the conductivity.", "The grains' walls are taken to scatter every phonon. The conductivity in grains includes 3.0 W/(m K) of tunnelling, which was calculated again with the walls' scattering added to the modes' widths.", "Tunnelling isn't calculated again for the mean values without four-phonon scattering and with one isotope of each element, but is held at 3.0 W/(m K).", "By the fitted force constants, the lowest optical mode at Γ is 197 cm⁻¹, moving the atoms mostly along c, with 36% of its kinetic energy on Mg (15% on Mg7 and 11% on Mg8), 23% on O, 21% on Ca and 19% on V; and the lowest mode of the waves that double the cell, at X, is 118 cm⁻¹, moving the atoms mostly perpendicular to c, with 55% of its kinetic energy on Mg (22% on Mg8) and 36% on O. A mode can be low because its atoms are heavy, so these shares needn't show which atom is held most loosely.", "A separate calculation of its harmonic spectrum, by frozen waves, found no imaginary mode at its own wavevectors.", "The remaining notes are on the crystal's structure and ground state.", "The lowest calculated mixture of competing phases rests on the fitted energy of V, with which that metal's compounds are usually off by 0.1 eV for each of its atoms, and seldom by over 0.3. Alloys and other metal-rich compounds of V are left out in r²SCAN+U, and one of them might lower the mixture.", "The magnetic order is undecided, since the lowest states are too close to rank with confidence. The spins lie 8.5 Å or more apart and hardly couple, so they would be paramagnetic at all but the lowest temperatures."]}, "run_times": {"this_property": ["Drawing of randomly displaced supercells: 8 s on 4 vCPUs (Intel Xeon).", "r²SCAN+U single point, 26 runs (spin-polarised): from 33 s (192 atoms, 2 k-points) to 3.7 min (320 atoms, 4 k-points) on 16 vCPUs, summing to 32 min.", "PBEsol+U single point, 2 runs (64 atoms, spin-polarised): 11 s (3×3×3 k-mesh) and 33 s (5×5×5 k-mesh) on 16 vCPUs (AMD EPYC).", "PBEsol+U relaxation (64 atoms, 3×3×3 k-mesh, spin-polarised, 5 steps): 22 s on 16 vCPUs (AMD EPYC).", "PBEsol+U single point with band energies, 2 runs (64 atoms, 5×5×5 k-mesh, spin-polarised): 43 s (bands at 24 k-points) and 59 s (bands at 52 k-points) on 16 vCPUs (AMD EPYC).", "PBEsol+U DFPT permittivity and Born charges with their ground state (64 atoms, 36 k-points, further k-points of its own for the field's response, spin-polarised): 1.8 min on 16 vCPUs (AMD EPYC).", "phono3py and FourPhonon, phonon Boltzmann transport with three-phonon scattering and randomly sampled four-phonon processes, after a fit of force constants to given forces (64 atoms, 125 three-phonon q-points): 16 min on 16 vCPUs (AMD EPYC).", "Together these used 14 vCPU-hours."]}}